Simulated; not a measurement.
{"formula": "Mg2Mo3O8", "space_group": "P6_3mc", "property": "point defect", "of": {"defect": "interstitial Mg"}, "method": {"name": "HSE06 supercell at one k-point, with the atoms held where r²SCAN left them after a search in PBEsol, and corrected for its size, with a higher spin's energy counted from its closed shell's by a second code", "program": "VASP 6.6.1, with our DFT code for the band gap and the permittivities, our DFT code for the energy of a higher spin against its closed shell, and pydefect 0.10.1 for the correction", "known_error": "This sort of defect wasn't checked systematically, but donors' levels deeper than 0.1 eV were 0.3 eV from measured ones on average, and anion vacancies' 0.5 eV. None of those checks against measurement had a state whose energy was counted from its closed shell's by a second code, as one is here."}, "notes": ["Charges from +2 to 0 were calculated, in a supercell of 78 atoms whose images lie 9.9 Å apart. There, at one mean-value k-point, away from Γ, VASP relaxed nine defect structures with PBEsol, and then, with r²SCAN, the best at each charge that the defect held. A relaxation stops, often at its first step in the second functional, once it is predicted to gain under 4 meV more in the first or 8 meV in the second, and that gain is counted. One that runs out of steps may have up to 50 meV left. The size correction (after Kumagai and Oba) uses a static permittivity of 6.8 to 13.8 by axis.", "In such a compound of Mo, HSE06's gap may be too wide as well as too narrow, and the levels' depths err with it.", "The remaining notes are on the crystal's structure and ground state.", "The gap in r²SCAN is typically 20 to 30% too narrow, by our tests."], "caution": "Some of these results are doubtful; see the notes after them.", "values": {"host_band_gap_eV": 2.98, "stable_charges": [2, 1, 0], "further_charges_may_be_stable": true, "transition_levels": [{"charges": "+2/+1", "above_valence_band_eV": 2.11, "below_conduction_band_eV": 0.87}, {"charges": "+1/0", "above_valence_band_eV": null, "below_conduction_band_eV": null}]}, "structure": {"cell": {"a": 5.754, "c": 9.923}, "sites": [["Mg", "2b", "1/3", "2/3", 0], ["Mg", "2b", "1/3", "2/3", 0.4355], ["Mo", "6c", 0.1455, 0.8545, 0.6968], ["O", "2a", 0, 0, 0.0543], ["O", "2b", "1/3", "2/3", 0.8024], ["O", "6c", 0.1674, 0.8326, 0.3138], ["O", "6c", 0.4875, 0.5125, 0.5806]], "relaxed_in": "r²SCAN", "starting_structure": "a measured one from the Crystallography Open Database"}, "ground_state": {"method": "r²SCAN", "program": "our DFT code", "energy_above_hull_meV_per_atom": 0, "magnetic_order": "none"}, "notes_on_the_results": {"notes": ["VASP then ran HSE06 on three of the defect's structures and on the perfect cell, with the atoms held. Those are the states that were stable in r²SCAN or might become so, and the hybrid hasn't tested any other charge. The valence-band top is the perfect cell's highest level, moved by r²SCAN's step from its k-point to the true top, and the gap of 3.0 eV is HSE06's by our DFT code.", "A carrier that is widely spread in r²SCAN isn't shown to be localised in the hybrid. In so small a cell its exchange with itself and the size correction then make its level too deep, so that isn't settled.", "As the Fermi level rises through the gap, the defect's charge goes from +2 to +1, then 0. (+2/+1) lies 2.11 eV above the valence-band top and 0.87 eV below the conduction-band bottom. (+1/0) isn't settled, and came out 2.67 eV above the valence-band top and 0.31 eV below the conduction-band bottom. No negative state was found to be stable in the gap.", "Counting from the valence-band top, the study from r²SCAN's energies, in the same gap, has (+2/+1) at 1.98 eV; (+1/0) not settled. Not all of that study's levels are settled.", "At a charge of +2, it has 6 O at 1.98 to 2.21 Å, and one Mg atom has moved 1.6 Å away from it. At a charge of +1, with one unpaired electron and 69% of the atoms' spin on two Mo, it has 6 O at 2.00 to 2.18 Å, and one Mg atom has moved 1.6 Å away from it. At a charge of 0, with two unpaired electrons and 70% of the atoms' spin on two Mo, it has 5 O at 1.85 to 2.16 Å.", "Where a closed shell's last filled and first empty orbitals lay close in energy and were at least partly localised, our DFT code relaxed it in r²SCAN both without spin and as a triplet. For the charge of 0, where they lay 0.05 eV apart, the triplet was then relaxed in VASP too, and there it lies 0.19 eV lower than the closed shell, and so takes its place. Our DFT code then ran HSE06 on both spins, each held at its own structure in r²SCAN. The higher spin's energy is VASP's for the closed shell plus our DFT code's difference, and its atoms' spins are our DFT code's, by Hirshfeld's partition. In HSE06 the triplet at 0 is 0.72 eV lower than the closed shell, and takes its place. No state with opposed spins and no net moment was sought.", "No run was made at a negative charge, since the search stops where PBEsol shows no level of the defect's own for more electrons, so such a state isn't ruled out.", "Each charge's spin was chosen in PBEsol, unless a triplet was run as above, and at a k-point that splits degenerate levels, so a higher one may be the true one. Only its likeliest places were calculated, so a lower one may have been missed. Only the nearest neighbours are listed, so longer bonds may be left out."]}, "run_times": {"this_property": ["Our DFT code, r²SCAN single point (26 atoms, 48 k-points): 14 s on 4 vCPUs (Intel Xeon).", "Our DFT code, HSE06 single point with band energies (26 atoms, 48 k-points, bands at 1 k-point): 59 s on 16 vCPUs (AMD EPYC).", "Our DFT code, r²SCAN single point with band energies (26 atoms, 75 k-points, bands at 4 k-points): 21 s on 4 vCPUs (Intel Xeon).", "Our DFT code, r²SCAN DFPT Γ-point phonons, permittivity and Born charges with their ground state (26 atoms, 75 k-points, further k-points of its own for the field's response): 3.0 min on 16 vCPUs (Intel Xeon).", "pydefect, finite-size charge corrections, 10 runs: 2 to 3 s each on 4 vCPUs, summing to 29 s.", "Our DFT code, r²SCAN relaxation of a supercell's atoms, to compare its spins, 2 runs (79 atoms, 1 k-point): 57 s (3 steps) and 15 min (spin-polarised, 7 steps) on 4 vCPUs (Intel Xeon).", "Our DFT code, HSE06 single point of a supercell, to compare its spins, 2 runs (79 atoms, 1 k-point): 7.1 min and 7.2 min (spin-polarised) on 4 vCPUs (Intel Xeon).", "Its runs, timed or not, include those on the perfect crystal, and the semilocal search for the defect's structures."]}}